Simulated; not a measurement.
{"formula": "MnPdCu14", "space_group": "Amm2", "property": "magnetic ground state among collinear orders", "method": {"name": "r²SCAN", "program": "dft", "known_error": "On metals of V to Ni other than oxides and halides in our tests, it told rightly whether a magnet has a net moment or is an antiferromagnet in 82 of 96, made strong magnets' net moments 14% too large on average, and gave moments to 13 of 22 that have no magnetic order. Its competing phases and elements may have used any of our builds. Put on one zero, their energies agreed within 0.13 meV per atom in nine of ten, but about one magnetic run in fifty ended in another state."}, "notes": ["The moments are spins alone, and a site's is that within a sphere whose radius is about 0.4 of its atom's shortest bond.", "Plain r²SCAN's moments in the antiferromagnetic metals that we tested were about right where the measured ones are large, but 1 to 2 μB too high where those are about 2 μB or less. Plain r²SCAN also gives moments, small or large, to many metals that have no magnetic order."], "caution": "Some of these results are doubtful; see the notes after them.", "values": {"magnetic_order": "antiferromagnetic", "kind_of_order_is_decided_in_this_method": true, "net_moment_μB_per_formula_unit": 0.0, "site_moments_μB": {"Mn": [3.94, -3.94], "Pd": [0.1, -0.1]}, "list_of_orders": [{"order": "the ground state's order (spins opposed in 2/3 of the Mn–Mn pairs at 5.12 Å and none at 8.39 Å)", "energy_meV_per_magnetic_atom": -18.5}, {"order": "spins opposed in 2/3 of the Mn–Mn pairs at 5.12 Å and all at 8.39 Å", "energy_meV_per_magnetic_atom": -13.0}, {"order": "parallel spins", "energy_meV_per_magnetic_atom": 0}, {"order": "spins opposed in none of the Mn–Mn pairs at 5.12 Å and all at 8.39 Å", "energy_meV_per_magnetic_atom": 30}]}, "structure": {"cell": {"a": 8.4, "b": 5.119, "c": 8.875}, "sites": [["Mn", "2a", 0, 0, 0], ["Pd", "2a", 0, 0, 0.4989], ["Cu", "2b", 0.5, 0, 0.1635], ["Cu", "2b", 0.5, 0, 0.6641], ["Cu", "4c", 0.2525, 0, 0.8285], ["Cu", "4c", 0.2534, 0, 0.3275], ["Cu", "4d", 0, 0.2487, 0.7484], ["Cu", "4e", 0.5, 0.2497, 0.912], ["Cu", "8f", 0.2583, 0.2493, 0.0804]], "relaxed_in": "r²SCAN", "starting_structure": "a calculated one from the Alexandria database"}, "ground_state": {"method": "r²SCAN", "program": "dft", "energy_above_hull_meV_per_atom": 46}, "notes_on_the_results": {"notes": ["By their coarse meshes of k-points, the list's energies can be several meV off.", "Spins are opposed in 2/3 of the Mn–Mn pairs at 5.12 Å. The spins form alternating (001) layers, 4.4 Å apart.", "This is the lowest state found from six collinear starts. The list's distances and energies, per Mn, are from rougher runs with fewer k-points, on the structure relaxed from parallel spins. With the two compared states relaxed and with the full k-points, this state lies 14.0 meV per Mn below parallel spins. The list leaves out further states, from −1.1 up."]}}